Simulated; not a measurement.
{"formula": "LiBeAsO4", "space_group": "I-4", "property": "refractive index and optical absorption", "method": {"name": "r²SCAN by independent particles, moved to HSE06's gap, without excitons, local fields, phonons or spin–orbit coupling", "program": "dft", "known_error": "In our tests on 54 crystals with direct gaps over 1.2 eV, it missed the refractive index measured below the gap by 3% on average, while Abbe numbers were about a quarter too high, and absorption near the edge was often only half the measured."}, "notes": ["The onsets share the error of HSE06's gap. In our tests on 19 crystals other than halides to which it gave over 6 eV, HSE06 missed the measured gap, mostly an edge of absorption, by 0.65 eV on average, and was usually too narrow.", "The remaining notes are on the crystal's structure and ground state.", "The gap in r²SCAN is typically 20 to 30% too narrow, by our tests."], "values": {"refractive_index_at_long_wavelengths": 1.66, "electronic_permittivity": 2.76, "refractive_index_at_589_nm": 1.68, "refractive_index_at_589_nm_by_polarisation": {"across c": 1.68, "along c": 1.67}, "birefringence_at_long_wavelengths": 0.009, "birefringence_at_589_nm": 0.009, "abbe_number": 64, "onset_of_direct_absorption_at_1_per_μm_eV": 6.89, "onset_above_band_gap_eV": 0.27, "onset_of_direct_absorption_at_10_per_μm_eV": 7.27, "direct_absorption_at_589_nm_per_μm": 0, "efficiency_of_an_ideal_solar_cell_0.5_μm_thick_by_direct_absorption_percent": 0.0}, "structure": {"cell": {"a": 4.497, "c": 7.336}, "sites": [["Li", "2a", 0, 0, 0], ["Be", "2c", 0, 0.5, 0.25], ["As", "2b", 0, 0, 0.5], ["O", "8g", 0.1771, 0.2605, 0.3745]], "relaxed_in": "r²SCAN", "starting_structure": "a calculated one from the Alexandria database"}, "ground_state": {"method": "r²SCAN", "program": "dft", "energy_above_hull_meV_per_atom": 0, "magnetic_order": "none"}, "notes_on_the_results": {"notes": ["Every transition is moved up by 1.22 eV, which makes the least direct gap 6.89 eV, as in HSE06. The band gap in HSE06 is 6.62 eV, and without phonons nothing is absorbed between the two.", "The transition across r²SCAN's least direct gap, at Γ, is allowed: its Kane energy 2|p|²/m is 6.57 eV, as a mean over polarisations (5.2 across c and 9.3 along c). That is summed over the 3 transitions within about 0.03 eV of the lowest.", "Up to 14 eV, the mean ε₂, smoothed by 0.1 eV, has peaks of 2.7 at 8.5 eV and 3.8 at 12.3 eV."]}, "run_times": {"this_property": ["HSE06 single point with band energies (7 atoms, 75 k-points, bands at 4 k-points): 9 s on 16 vCPUs (AMD EPYC).", "r²SCAN single point with independent-particle optics (7 atoms, 245 k-points, 42 bands, k·p interpolation between the k-points): 20 s on 4 vCPUs (Intel Xeon).", "r²SCAN single point with independent-particle optics (7 atoms, 245 k-points, 1 k-point for the optics, 14 empty bands): 9 s on 4 vCPUs (Intel Xeon).", "Together these used 4.3 vCPU-minutes."]}}